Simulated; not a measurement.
{"series": "Guests put into the same voids of amorphous W₃₆Si₁₄N₅₀, in which only the guest changes", "guest": "Sb", "host": "amorphous W₃₆Si₁₄N₅₀", "what": "One extra Sb atom, put in turn into each cell's roomiest void and the roomiest that lies 4.5 Å or more from that, and the lowest way that was found out of the place in which it comes to rest. That can be the site of a host atom, which it has pushed away. These are single hops, often uphill or with neighbours moving too, and not a path across the film.", "method": "Plane-wave PAW DFT in our DFT code, in neutral cells at the host's own lattice, with a Gaussian smearing of 0.1 eV and no vibrational terms. r²SCAN relaxed the atoms to about 0.025 eV/Å, and ran climbing-image elastic bands to 0.06, at the one k-point (¼, ¼, ¼) and without the program's default test that a top has only one unstable direction. Its energies are single points with a search for lower electronic states, on a shifted 2×2×2 mesh, with a smooth cutoff centred on 510 eV, and are extrapolated to no smearing. PBEsol and RPBE have the same structures, scaled to the host's volume in that functional, with no relaxation or search of their own, so a very low barrier can come out negative. They start from r²SCAN's state, or for a foreign guest from V to Ni afresh, with a moment on it.", "search": "The learned potential PET-MAD-S 1.6 let the guest fall, up to six times, to any lower state that it found within 2 Å or behind a barrier under 0.3 eV. It then pulled it in up to 16 directions until it rested in a well 2 Å or more away, and relaxed up to six of those paths. r²SCAN ran up to four of the lowest. From r²SCAN's start, another learned potential then made bands to up to 32 points around the guest, and r²SCAN ran up to three of the lowest. Where r²SCAN met a lower start, both searches proposed again from there, for up to six rounds in all. r²SCAN's lowest band from the last start that moves the guest 1.8 Å or more is given, with any that ends in a well preferred. In 1 of the voids a like guest's result pointed to a much lower path or site, so its path, or its whole structure with this guest in its place, was tried too, with more rounds from any lower start. ", "definitions": "The solution energy is the cell's with the guest, less the host's and that of an atom of the guest's element. Where the host relaxed to a lower state once the guest was taken out, that state is the reference (host_settled_by_eV). The barrier is the path's top over its start, and the top over the element is the sum of those two. Any settling of the glass along the path counts in its top and end. An element's reference is its crystal, relaxed in each functional: rhombohedral Sb. A rate is (kT/h) exp(−barrier/kT), with that prefactor assumed, for a guest that is already at the start. It ignores the hop back, and so is no rate of diffusion. Neighbours lie within 0.45 Å of the sum of the two covalent radii. Charges and volumes are Bader's, and are null where the program warned of unstable basins at or beside the guest, and for Be, whose charges proved erratic. Moments are Hirshfeld's, and in a host that is otherwise no magnet a small one on the cell alone may be an artefact. atoms_near lists those within 3.6 Å of the guest, by their x, y and z from it in Å. band is at the one k-point, and gives each image's distance of the guest from its start in Å, and its energy in eV. Of the other bands, an unfinished one was usually stopped as too high, so its top is no saddle, and one to no well ends under 0.05 eV below its top. band's_warnings are the program's own codes. estimated_change_at_a_relaxed_volume_eV comes from the pressures and the bulk modulus, and isn't included in any value.", "lab_check": "This missed its check. It rests on three loose measurements of Cu's activation energy, with a mark of 25% on average. The last probably includes the energy of solution, and our mean top over the element is 58% under it. We found no value that we could use for amorphous Ta–N, Ta–Si–N, Ti–Si–N, W–N or a carbide. In 32 scored cases in metallic glasses the same barrier was on average 53% off, and too low in all. So these single hops' barriers and rates shouldn't be taken for those of long-range diffusion. No solution energy was checked.", "known_errors": "Sites differ, so in nitrides and carbides a case's mean solution energy has a standard error of about 0.24 eV (34% of its typical size), and its mean barrier one of 0.23 eV (18%). In other hosts those are 0.16 eV (26%) and 0.18 eV (16%). A missed path leaves a barrier too high, and a missed site leaves a solution energy too high and usually its barrier too low. A settling of the glass that no run exposed counts as binding, and leaves a solution energy too low. The later rounds of the search lowered the first round's top by over 0.1 eV in 161 of 791 voids. In 5% of hops the motion across the top is chiefly the host's, so the barrier of the guest's own step may differ. In 15 cases, a search twice as hard from another seed moved 90 solution energies by a mean of 0.24 eV (31% of their mean size): 22 down and 14 up by over 0.1 eV, and at worst by 2.0. It moved 88 barriers by a mean of 0.29 eV (22% of their mean size): 22 down and 24 up by over 0.1 eV, and at worst by 2.5. It moved those 15 cases' mean barriers by a mean of 0.16 eV (12% of their mean size). Going from the one k-point to the mesh moved 1309 barriers of voids and vacancies by a mean of 0.05 eV (5% of their mean size), and a 3×3×3 mesh then moved 16 voids' barriers by a mean of 0.02 eV (1% of their mean size). VASP's r²SCAN, on the same structures, differed from 23 barriers by a mean of 0.005 eV (0.5% of their mean size). The test of a top's order left 13 voids' barriers unchanged, 12 of them in metallic glasses. Three more, in trial cells of nitrides, gave no comparison, as the repeat found a lower start. No larger cell was tried.", "the_host": {"cells": "3 periodic cells with no surface, chosen from four or five for a low energy and no strong Bragg peak, though so small a cell can be partly ordered or demixed. Learned potentials quenched them from the melt (NEP89, under 1 GPa, at about 100 K/ps; PET-MAD-S 1.6 at about 200 K/ps), with springs to keep hot anions from pairing. The learned PET-MAD-S 1.6 annealed each briefly and kept whichever of 410 or more local disturbances, swaps of unlike atoms among them, lowered it, and r²SCAN relaxed it to about zero stress. Such a glass can still settle further, and a deposited film can be more porous, less pure or crystalline.", "atoms_in_a_cell": {"N": 56, "Si": 16, "W": 40}, "in_r²SCAN_without_spin": {"density_g_cm3": 10.64, "one_cell's_rough_bulk_modulus_GPa": 210, "states_at_the_Fermi_level_per_eV_and_atom": 0.23}}, "over_the_voids": {"solution_energy_eV": {"count": 6, "mean": {"PBEsol": 0.89, "RPBE": 1.52}, "r²SCAN's_range": [0.5, 2.58], "r²SCAN's_standard_error": 0.33, "methods'_agreement_beyond_0.05_eV": {"on_each_member's_sign": {"agree": 5, "disagree": 0, "too_close_to_tell": 1}, "on_each_pair's_order": {"agree": 14, "disagree": 1}}}, "barrier_eV": {"count": 6, "mean": {"PBEsol": 1.76, "RPBE": 1.73}, "r²SCAN's_range": [1.29], "r²SCAN's_standard_error": 0.15, "methods'_agreement_beyond_0.05_eV": {"on_each_member's_sign": {"agree": 6, "disagree": 0}, "on_each_pair's_order": {"agree": 11, "disagree": 2, "too_close_to_tell": 2}}}, "top_over_the_element_eV": {"count": 6, "mean": {"r²SCAN": 3.23, "PBEsol": 2.65, "RPBE": 3.25}, "r²SCAN's_range": [1.86, 4.3], "r²SCAN's_standard_error": 0.37, "methods'_agreement_beyond_0.05_eV": {"on_each_member's_sign": {"agree": 6, "disagree": 0}, "on_each_pair's_order": {"agree": 12, "disagree": 3}}}}, "voids": [{"cell": 1, "solution_energy_eV": {"r²SCAN": 0.5, "PBEsol": 0.22, "RPBE": 0.88}, "barrier_eV": {"PBEsol": 2.07, "RPBE": 2.17}, "top_over_the_element_eV": {"PBEsol": 2.29, "RPBE": 3.05}, "end_over_start_eV": {"PBEsol": 1.66, "RPBE": 1.86}, "log10_of_the_hop's_rate_per_s": {"100 °C": {"r²SCAN": -18.7, "PBEsol": -15.1, "RPBE": -16.4, "spread": 3.6}, "400 °C": {"r²SCAN": -4.4, "PBEsol": -2.4, "RPBE": -3.1, "spread": 2.0}}, "host_settled_by_eV": {"r²SCAN": 0.25}, "in_r²SCAN": {"start's_distance_from_the_void_Å": 2.7, "at_the_start": {"neighbours": {"N": {"count": 3, "shortest_Å": 2.1, "mean_Å": 2.31}, "W": {"count": 3, "shortest_Å": 2.8, "mean_Å": 3.04}}, "charge_e": 0.97, "volume_Å³": 25.1, "moment_μB": 0.0}, "host_atoms_displaced_over_1_Å_at_the_start": {"Si": 1}, "rise_in_the_cell's_pressure_on_insertion_GPa": 1.05, "estimated_change_at_a_relaxed_volume_eV": {"solution_energy": -0.07, "barrier": -0.02}, "at_the_top": {"neighbours": {"N": {"count": 1, "shortest_Å": 2.12, "mean_Å": 2.12}, "W": {"count": 3, "shortest_Å": 2.62, "mean_Å": 2.81}}, "charge_e": 0.45, "volume_Å³": 26.8, "moment_μB": 0.0}, "moving_most_across_the_top": "the guest", "at_the_end": {"neighbours": {"N": {"count": 1, "shortest_Å": 2.16, "mean_Å": 2.16}, "W": {"count": 3, "shortest_Å": 2.67, "mean_Å": 2.73}}, "charge_e": 0.29, "volume_Å³": 24.5, "moment_μB": 0.0}, "jump_Å": 2.23, "neighbours_left_behind": 4, "other_atoms_that_moved_over_1_Å": ["N 1.7", "W 1.1"], "band": [[0.0, 0.0], [0.3, 0.07], [0.3, 0.1], [0.3, 0.06], [0.3, 0.4], [0.3, 1.24], [0.3, 1.62], [0.6, 2.08], [1.2, 2.32], [1.8, 2.17], [2.2, 2.07]], "other_bands'_tops_eV": ["3.56", "3.58", "3.56 (unfinished)", "4.59 (unfinished)"], "proposed_paths_that_gave_no_band": 1, "moved_with_spin": false, "rise_in_the_cell's_pressure_from_start_to_top_GPa": 0.23}}, {"cell": 1, "solution_energy_eV": {"r²SCAN": 2.58, "PBEsol": 2.12, "RPBE": 2.56}, "barrier_eV": {"r²SCAN": 1.72, "PBEsol": 1.49, "RPBE": 1.54}, "top_over_the_element_eV": {"r²SCAN": 4.3, "PBEsol": 3.6, "RPBE": 4.1}, "end_over_start_eV": {"r²SCAN": 1.25, "PBEsol": 1.06, "RPBE": 0.96}, "log10_of_the_hop's_rate_per_s": {"100 °C": {"r²SCAN": -10.3, "PBEsol": -7.2, "RPBE": -7.9, "spread": 3.1}, "400 °C": {"r²SCAN": 0.3, "PBEsol": 2.0, "RPBE": 1.6, "spread": 1.7}}, "in_r²SCAN": {"start's_distance_from_the_void_Å": 1.3, "at_the_start": {"neighbours": {"Si": {"count": 1, "shortest_Å": 2.82, "mean_Å": 2.82}, "W": {"count": 5, "shortest_Å": 2.65, "mean_Å": 2.78}}, "charge_e": -0.08, "volume_Å³": 21.6, "moment_μB": 0.0, "cell's_moment_μB": 0.2}, "host_atoms_displaced_over_1_Å_at_the_start": {"N": 1}, "rise_in_the_cell's_pressure_on_insertion_GPa": 2.95, "estimated_change_at_a_relaxed_volume_eV": {"solution_energy": -0.17, "barrier": 0.0}, "at_the_top": {"neighbours": {"W": {"count": 4, "shortest_Å": 2.6, "mean_Å": 2.69}}, "charge_e": -0.1, "volume_Å³": 22.9, "moment_μB": 0.0, "cell's_moment_μB": 0.5}, "moving_most_across_the_top": "the guest", "at_the_end": {"neighbours": {"N": {"count": 1, "shortest_Å": 2.43, "mean_Å": 2.43}, "W": {"count": 4, "shortest_Å": 2.74, "mean_Å": 2.95}}, "charge_e": 0.47, "volume_Å³": 22.5, "moment_μB": 0.0}, "jump_Å": 2.89, "neighbours_left_behind": 4, "other_atoms_that_moved_over_1_Å": ["W 1.7", "W 1.3", "N 1.1"], "band": [[0.0, 0.0], [0.1, 0.47], [0.9, 1.61], [1.4, 1.58], [1.6, 1.31], [1.4, 0.85], [1.6, 0.81], [1.6, 0.81], [1.6, 0.48], [2.2, 1.45], [2.9, 1.38]], "band_ended_unconverged_with_forces_eV_Å": {"at_its_top": 0.008, "largest": 0.107}, "other_bands'_tops_eV": ["2.27", "2.63 (unfinished)"], "moved_with_spin": false, "rise_in_the_cell's_pressure_from_start_to_top_GPa": 0.01}}, {"cell": 2, "barrier_eV": {"PBEsol": 1.79, "RPBE": 1.53}, "end_over_start_eV": {"PBEsol": 1.7, "RPBE": 1.4}, "log10_of_the_hop's_rate_per_s": {"100 °C": {"r²SCAN": -12.5, "PBEsol": -11.3, "RPBE": -7.7, "spread": 4.8}, "400 °C": {"r²SCAN": -1.0, "PBEsol": -0.3, "RPBE": 1.7, "spread": 2.7}}, "in_r²SCAN": {"start's_distance_from_the_void_Å": 1.3, "at_the_start": {"neighbours": {"N": {"count": 1, "shortest_Å": 2.16, "mean_Å": 2.16}, "W": {"count": 5, "shortest_Å": 2.66, "mean_Å": 2.9}}, "charge_e": 0.23, "volume_Å³": 22.7, "moment_μB": 0.0}, "host_atoms_displaced_over_1_Å_at_the_start": {}, "rise_in_the_cell's_pressure_on_insertion_GPa": 1.88, "estimated_change_at_a_relaxed_volume_eV": {"solution_energy": -0.06, "barrier": -0.15}, "at_the_top": {"neighbours": {"N": {"count": 2, "shortest_Å": 2.01, "mean_Å": 2.23}, "Si": {"count": 1, "shortest_Å": 2.91, "mean_Å": 2.91}, "W": {"count": 4, "shortest_Å": 2.7, "mean_Å": 2.95}}, "charge_e": 0.77, "volume_Å³": 20.3, "moment_μB": 0.0}, "moving_most_across_the_top": "the guest", "at_the_end": {"neighbours": {"N": {"count": 3, "shortest_Å": 2.0, "mean_Å": 2.2}, "W": {"count": 3, "shortest_Å": 2.69, "mean_Å": 2.82}}, "charge_e": 0.96, "volume_Å³": 19.3, "moment_μB": 0.0}, "jump_Å": 2.08, "neighbours_left_behind": 4, "other_atoms_that_moved_over_1_Å": ["Si 1.2"], "band": [[0.0, 0.0], [0.8, 0.35], [0.8, 0.32], [0.7, 0.81], [0.8, 0.98], [1.6, 1.86], [2.1, 1.66]], "other_bands'_tops_eV": ["2.71", "4.49 (unfinished)", "4.75 (unfinished)"], "proposed_paths_that_gave_no_band": 1, "moved_with_spin": false, "rise_in_the_cell's_pressure_from_start_to_top_GPa": 1.47}}, {"cell": 2, "solution_energy_eV": {"r²SCAN": 1.95, "PBEsol": 1.34, "RPBE": 1.92}, "barrier_eV": {"r²SCAN": 2.22, "PBEsol": 2.35, "RPBE": 2.03}, "top_over_the_element_eV": {"r²SCAN": 4.18, "PBEsol": 3.68, "RPBE": 3.95}, "end_over_start_eV": {"r²SCAN": 1.01, "PBEsol": 1.11, "RPBE": 1.07}, "log10_of_the_hop's_rate_per_s": {"100 °C": {"r²SCAN": -17.1, "PBEsol": -18.8, "RPBE": -14.6, "spread": 4.2}, "400 °C": {"r²SCAN": -3.5, "PBEsol": -4.4, "RPBE": -2.1, "spread": 2.3}}, "in_r²SCAN": {"start's_distance_from_the_void_Å": 1.5, "at_the_start": {"neighbours": {"N": {"count": 1, "shortest_Å": 2.16, "mean_Å": 2.16}, "Si": {"count": 1, "shortest_Å": 2.56, "mean_Å": 2.56}, "W": {"count": 6, "shortest_Å": 2.65, "mean_Å": 3.09}}, "charge_e": 0.76, "volume_Å³": 18.4, "moment_μB": 0.0, "cell's_moment_μB": 0.3}, "host_atoms_displaced_over_1_Å_at_the_start": {"N": 1}, "rise_in_the_cell's_pressure_on_insertion_GPa": 2.74, "estimated_change_at_a_relaxed_volume_eV": {"solution_energy": -0.13, "barrier": -0.27}, "at_the_top": {"neighbours": {"Si": {"count": 1, "shortest_Å": 2.48, "mean_Å": 2.48}, "W": {"count": 7, "shortest_Å": 2.6, "mean_Å": 2.94}}, "charge_e": -0.11, "volume_Å³": 21.7, "moment_μB": 0.0, "cell's_moment_μB": 0.3}, "moving_most_across_the_top": "the guest", "at_the_end": {"neighbours": {"Si": {"count": 1, "shortest_Å": 2.59, "mean_Å": 2.59}, "W": {"count": 5, "shortest_Å": 2.66, "mean_Å": 2.75}}, "charge_e": -0.18, "volume_Å³": 21.2, "moment_μB": 0.0}, "jump_Å": 2.86, "neighbours_left_behind": 6, "other_atoms_that_moved_over_1_Å": ["Si 1.4", "N 1.4", "N 1.1"], "band": [[0.0, 0.0], [0.7, 0.59], [0.8, 0.97], [0.9, 0.36], [1.3, 1.39], [2.3, 2.07], [2.8, 1.77], [2.8, 1.34], [2.8, 0.88], [2.8, 0.82], [2.9, 0.88]], "band's_warnings": ["neb_end_point"], "moved_with_spin": false, "rise_in_the_cell's_pressure_from_start_to_top_GPa": 1.91}}, {"cell": 3, "doubts": ["Some of these results are doubtful; see the notes after them."], "solution_energy_eV": {"r²SCAN": 0.56, "PBEsol": 0.03, "RPBE": 0.76}, "barrier_eV": {"r²SCAN": 1.29, "PBEsol": 1.38, "RPBE": 1.36}, "top_over_the_element_eV": {"r²SCAN": 1.86, "PBEsol": 1.41, "RPBE": 2.12}, "end_over_start_eV": {"r²SCAN": 1.11, "PBEsol": 1.28, "RPBE": 1.18}, "log10_of_the_hop's_rate_per_s": {"100 °C": {"r²SCAN": -4.6, "PBEsol": -5.7, "RPBE": -5.5, "spread": 1.1}, "400 °C": {"r²SCAN": 3.5, "PBEsol": 2.8, "RPBE": 3.0, "spread": 0.7}}, "host_settled_by_eV": {"r²SCAN": 0.78}, "in_r²SCAN": {"start's_distance_from_the_void_Å": 0.8, "at_the_start": {"neighbours": {"N": {"count": 2, "shortest_Å": 2.26, "mean_Å": 2.34}, "W": {"count": 5, "shortest_Å": 2.78, "mean_Å": 3.11}}, "charge_e": 0.71, "volume_Å³": 20.9, "moment_μB": 0.0}, "host_atoms_displaced_over_1_Å_at_the_start": {}, "rise_in_the_cell's_pressure_on_insertion_GPa": 1.09, "estimated_change_at_a_relaxed_volume_eV": {"solution_energy": -0.05, "barrier": -0.03}, "at_the_top": {"neighbours": {"N": {"count": 2, "shortest_Å": 2.11, "mean_Å": 2.27}, "W": {"count": 3, "shortest_Å": 2.7, "mean_Å": 2.85}}, "charge_e": 0.74, "volume_Å³": 22.7, "moment_μB": 0.0}, "moving_most_across_the_top": "Si, 5.3 Å from the guest", "at_the_end": {"neighbours": {"N": {"count": 2, "shortest_Å": 2.09, "mean_Å": 2.28}, "W": {"count": 4, "shortest_Å": 2.7, "mean_Å": 2.98}}, "charge_e": 0.75, "volume_Å³": 22.8, "moment_μB": 0.0}, "jump_Å": 2.1, "neighbours_left_behind": 4, "other_atoms_that_moved_over_1_Å": [], "band": [[0.0, 0.0], [0.4, 0.35], [1.2, 0.65], [1.5, 0.9], [1.8, 0.92], [1.9, 1.25], [2.1, 1.04]], "other_bands'_tops_eV": ["1.69", "2.10", "0.84 (to no well)"], "moved_with_spin": false, "rise_in_the_cell's_pressure_from_start_to_top_GPa": 0.39}, "notes_on_the_results": {"doubts": ["The motion across the top is chiefly that of other atoms, so the barrier of the hopping atom's own step may differ.", "The host settled by 0.8 eV around this guest, so its cell is no longer quite the one that other guests met."]}}, {"cell": 3, "doubts": ["Some of these results are doubtful; see the notes after them."], "solution_energy_eV": {"PBEsol": 0.9, "RPBE": 1.62}, "barrier_eV": {"r²SCAN": 1.85, "PBEsol": 1.49, "RPBE": 1.77}, "top_over_the_element_eV": {"r²SCAN": 3.3, "PBEsol": 2.39, "RPBE": 3.39}, "end_over_start_eV": {"r²SCAN": 1.19, "PBEsol": 0.81, "RPBE": 1.21}, "log10_of_the_hop's_rate_per_s": {"100 °C": {"r²SCAN": -12.2, "PBEsol": -7.2, "RPBE": -11.1, "spread": 5.0}, "400 °C": {"r²SCAN": -0.7, "PBEsol": 2.0, "RPBE": -0.1, "spread": 2.7}}, "host_settled_by_eV": {"r²SCAN": 0.84}, "in_r²SCAN": {"start's_distance_from_the_void_Å": 2.6, "at_the_start": {"neighbours": {"N": {"count": 3, "shortest_Å": 2.14, "mean_Å": 2.33}, "W": {"count": 4, "shortest_Å": 2.82, "mean_Å": 3.08}}, "charge_e": 1.06, "volume_Å³": 18.8, "moment_μB": 0.0}, "host_atoms_displaced_over_1_Å_at_the_start": {"N": 1, "W": 2}, "rise_in_the_cell's_pressure_on_insertion_GPa": 1.3, "estimated_change_at_a_relaxed_volume_eV": {"solution_energy": -0.02, "barrier": 0.02}, "at_the_top": {"neighbours": {"Si": {"count": 1, "shortest_Å": 2.66, "mean_Å": 2.66}, "W": {"count": 5, "shortest_Å": 2.67, "mean_Å": 2.85}}, "charge_e": -0.04, "volume_Å³": 22.4, "moment_μB": 0.0, "cell's_moment_μB": 0.0}, "moving_most_across_the_top": "the guest", "at_the_end": {"neighbours": {"N": {"count": 1, "shortest_Å": 2.33, "mean_Å": 2.33}, "Si": {"count": 1, "shortest_Å": 2.84, "mean_Å": 2.84}, "W": {"count": 6, "shortest_Å": 2.67, "mean_Å": 2.87}}, "charge_e": -0.07, "volume_Å³": 22.4, "moment_μB": 0.0}, "jump_Å": 2.71, "neighbours_left_behind": 3, "other_atoms_that_moved_over_1_Å": ["W 2.3", "N 1.2"], "band": [[0.0, 0.0], [0.3, 0.61], [0.6, 0.34], [0.8, 0.43], [0.7, 0.44], [0.8, 0.53], [1.2, 1.17], [1.8, 1.73], [2.4, 1.38], [2.6, 1.32], [2.7, 1.03]], "other_bands'_tops_eV": ["1.82", "2.70", "2.87", "3.00 (unfinished)"], "moved_with_spin": false, "rise_in_the_cell's_pressure_from_start_to_top_GPa": -1.04}, "notes_on_the_results": {"doubts": ["The host settled by 0.8 eV around this guest, so its cell is no longer quite the one that other guests met."]}}], "run_times": ["a search for paths on the learned potential PET-MAD-S 1.6 (113 atoms): 5,865 s on 16 vCPUs (AMD EPYC).", "r²SCAN relaxations and elastic bands in our DFT code, for a guest in a void, 20 runs (113 atoms): 32 to 165 s each on one H100.", "searches for saddles and their ends with a learned potential, and not DFT, 9 runs (113 atoms): 14 to 105 s each on one shared H100.", "a search for paths on the learned potential PET-MAD-S 1.6, 5 runs (113 atoms): 2,254 to 3,271 s each on 4 vCPUs (AMD EPYC).", "searches for lower electronic states, and single points in r²SCAN, PBEsol and RPBE, in our DFT code, 10 runs (112 to 113 atoms): 33 to 124 s each on one H100.", "r²SCAN relaxation of an element's crystal in our DFT code (2 atoms): 18 s on 8 vCPUs (AMD EPYC).", "PBEsol relaxation of an element's crystal in our DFT code (2 atoms): 12 s on 8 vCPUs (AMD EPYC).", "RPBE relaxation of an element's crystal in our DFT code (2 atoms): 16 s on 8 vCPUs (AMD EPYC).", "searches for lower electronic states, and single points in r²SCAN, PBEsol and RPBE, in our DFT code, 2 runs (112 atoms): 36 to 47 s each on one H200."]}